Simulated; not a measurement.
{"formula": "Li2Ni2PtO6", "space_group": "C2/m", "property": "effective masses", "method": {"name": "r²SCAN+U without spin–orbit coupling or phonons, as the bare bands' conductivity masses, averaged over each edge's carriers at 300 K", "program": "The DFT code and BoltzTraP2 26.3.1", "known_error": "We have no test on magnets, whose masses depend strongly on the functional and the U."}, "notes": ["A carrier's mass is the harmonic mean over directions.", "The distance to the next band is the least at one k-point, among the states within 0.1 eV of the edge.", "The moments are held in their order, which a real crystal may have lost at 300 K. Another order, even of nearly the same energy, can halve or double a heavy mass.", "These masses can depend strongly on the U, and with the same U two codes differed by a quarter in one of our tests. Real carriers in such a crystal may hop as small polarons, which are left out.", "The remaining notes are on the crystal's structure and ground state.", "In our tests on oxides, the gap in r²SCAN with a U missed measured ones by 0.5 eV on average, and was about as often too wide as too narrow.", "r²SCAN+U can choose the wrong magnetic order, or give one to a crystal that really has none."], "caution": "Some of these results are doubtful; see the notes after them.", "structure": {"cell": {"a": 5.216, "b": 8.655, "c": 5.115, "beta": 110.13}, "sites": [["Li", "4g", 0, 0.1885, 0], ["Ni", "4h", 0, 0.3366, 0.5], ["Pt", "2c", 0, 0, 0.5], ["O", "4i", 0.267, 0, 0.2979], ["O", "8j", 0.2169, 0.179, 0.7204]], "relaxed_in": "r²SCAN+U (U = 2.4 eV on Ni)", "starting_structure": "a calculated one from the Alexandria database"}, "values": {"electron_mass_mₑ": 1.6, "electron_masses_by_direction_mₑ": {"at 20° from the normal to the bc plane": 0.97, "along b": 1.5, "at 20° from c": 7.1}, "electron_density_of_states_mass_mₑ": 2.1, "effective_density_of_conduction_states_at_300_K_per_cm3": 7.9e+19, "distance_to_the_next_conduction_band_of_its_spin_eV": 0.52, "hole_mass_mₑ": 2.3, "hole_masses_by_direction_mₑ": {"along b": 1.8, "at 2° from [101]": 1.9, "at 3° from [10−1]": 5.4}, "hole_density_of_states_mass_mₑ": 2.5, "effective_density_of_valence_states_at_300_K_per_cm3": 1e+20, "distance_to_the_next_valence_band_of_its_spin_eV": 0.29}, "ground_state": {"method": "r²SCAN+U", "program": "dft", "energy_above_hull_meV_per_atom": 47, "magnetic_order": "antiferromagnetic"}, "notes_on_the_results": {"notes": ["The gap of these bands, 0.30 eV, is well under HSE06's, 1.85, but HSE06 can overstate the gaps of such compounds, so either may be the nearer.", "The real crystal may be a metal, without these band edges.", "The magnetic cell is twice as large as the crystal's primitive cell. That folds the bands, so the next band can be the same one, brought from another wavevector.", "The remaining notes are on the crystal's structure and ground state.", "In rougher runs, whose k-points may differ, another magnetic order lies only 0.8 meV per Ni above the one that is given, and has a gap in r²SCAN+U that is about 0.5 eV wider."]}, "run_times": {"this_property": ["r²SCAN+U single point with band energies, 5 runs (22 atoms, 384 k-points, spin-polarised): from 59 s (bands at 179 k-points) to 2.4 min (bands at 320 k-points) on 16 vCPUs (Intel Xeon), summing to 6.8 min.", "BoltzTraP2, band interpolation and Boltzmann transport (22 atoms, 8 bands, 518 irreducible k-points): 8 s on 4 vCPUs (Intel Xeon).", "Together these used 1.8 vCPU-hours."]}}